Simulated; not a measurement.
{"formula": "KInGa2Br8", "space_group": "P-3", "property": "band gap", "method": {"name": "HSE06, without phonons or spin–orbit coupling, but for the values that name the coupling", "program": "dft", "known_error": "In our tests on 31 oxides and halides of Zn, Cd, Ga, In, Ge, Sn or Sb, HSE06's gap was nearly always narrower than the measured one, by 0.55 eV on average."}, "structure": {"cell": {"a": 6.712, "c": 10.797}, "sites": [["K", "1a", 0, 0, 0], ["In", "1b", 0, 0, 0.5], ["Ga", "2d", "1/3", "2/3", 0.217], ["Br", "2d", "1/3", "2/3", 0.0013], ["Br", "6g", -0.0012, 0.3397, 0.2852]], "relaxed_in": "r²SCAN+rVV10", "starting_structure": "a calculated one from the Alexandria database"}, "values": {"band_gap_eV": 3.6, "gap_type": "direct", "valence_top_at": "A", "conduction_bottom_at": "A", "least_direct_gap_eV": 3.6, "band_gap_with_spin_orbit_eV": 3.57}, "ground_state": {"method": "r²SCAN+rVV10", "program": "dft", "energy_above_hull_meV_per_atom": 38, "band_gap_eV": 3.06, "magnetic_order": "none"}, "notes_on_the_results": {"notes": ["The gap with spin–orbit coupling is HSE06's, less the 0.03 eV that the coupling takes from the gap in r²SCAN on this structure."]}, "run_times": {"this_property": ["HSE06 single point with band energies (12 atoms, 18 k-points, bands at 4 k-points): 14 s on 16 vCPUs (AMD EPYC).", "r²SCAN single point, 2 runs (12 atoms): 11 s (24 k-points) and 25 s (150 k-points) on 4 vCPUs (Intel Xeon).", "r²SCAN single point with band energies, 2 runs (12 atoms, 24 k-points): 12 s (bands at 5 k-points) and 19 s (bands at 30 k-points) on 4 vCPUs (Intel Xeon).", "r²SCAN+SOC single point with band energies (12 atoms, 24 k-points, with a search for the band edges over many further k-points): 14 s on 16 vCPUs (Intel Xeon).", "Together these used 12 vCPU-minutes.", "Of these, the runs added for a study of the band edges with spin–orbit coupling (methods run: r²SCAN, r²SCAN+SOC) used 8.2 vCPU-minutes.", "A calculation may also rest on runs that weren't added for it."]}}